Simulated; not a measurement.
{"formula": "BaGeTeO6", "space_group": "P-6c2", "property": "point defect", "of": {"defect": "Al on Ge's site"}, "method": {"name": "HSE06 supercell at one k-point, with the atoms held where r²SCAN left them after a search in PBEsol, and corrected for its size", "program": "VASP 6.6.1, with our DFT code for the band gap and the permittivities, and pydefect 0.10.1 for the correction", "known_error": "Only two deep acceptors' levels were checked, which were 0.06 and 0.13 eV deeper than measured; it binds localised holes less deeply than our study in r²SCAN, by up to 2 eV in the widest gaps."}, "notes": ["Charges from +1 to −1 were calculated, in a supercell of 72 atoms whose images lie 10.2 Å apart. There, at one mean-value k-point, away from Γ, VASP relaxed eleven defect structures with PBEsol, and then, with r²SCAN, the best at each charge that the defect held. A relaxation stops, often at its first step in the second functional, once it is predicted to gain under 4 meV more in the first or 8 meV in the second, and that gain is counted. One that runs out of steps may have up to 50 meV left. The size correction (after Kumagai and Oba) uses a static permittivity of 7.7 to 9.7 by axis.", "VASP then ran HSE06 on three of the defect's structures and on the perfect cell, with the atoms held. Those are the states that were stable in r²SCAN or might become so, and the hybrid hasn't tested any other charge. The valence-band top is the perfect cell's highest level, moved by r²SCAN's step from its k-point to the true top, and the gap of 4.9 eV is HSE06's by our DFT code. These values leave out spin–orbit coupling, which hardly changes the ground state's gap.", "This Al has no valence electron left to give once the defect's charge is −1, so at +1 the further holes are on the host's atoms. Only the nearest neighbours are listed, so longer bonds may be left out.", "The remaining notes are on the crystal's structure and ground state.", "The gap in r²SCAN is typically 20 to 30% too narrow, by our tests."], "caution": "Some of these results are doubtful; see the notes after them.", "structure": {"cell": {"a": 5.109, "c": 11.669}, "sites": [["Ba", "2b", 0, 0, 0.25], ["Ge", "2c", "1/3", "2/3", 0], ["Te", "2e", "2/3", "1/3", 0], ["O", "12l", 0.0039, 0.3885, 0.093]], "relaxed_in": "r²SCAN", "starting_structure": "a calculated one from the Open Quantum Materials Database"}, "values": {"host_band_gap_eV": 4.95, "stable_charges": [1, 0, -1], "further_charges_may_be_stable": true, "transition_levels": [{"charges": "+1/0", "above_valence_band_eV": 0.47, "below_conduction_band_eV": 4.48}, {"charges": "0/-1", "above_valence_band_eV": 1.17, "below_conduction_band_eV": 3.77}]}, "ground_state": {"method": "r²SCAN", "program": "our DFT code", "energy_above_hull_meV_per_atom": 0, "magnetic_order": "none"}, "notes_on_the_results": {"notes": ["As the Fermi level rises through the gap, the defect's charge goes from +1 to 0, then −1. (+1/0) lies 0.47 eV above the valence-band top and 4.48 eV below the conduction-band bottom. (0/−1) lies 1.17 eV above the valence-band top and 3.77 eV below the conduction-band bottom.", "Counting from the valence-band top, the study from r²SCAN's energies, in the same gap, has (0/−1) at 1.82 eV. That study's energy at a charge of 0 isn't plain r²SCAN's, whose self-interaction tends to spread a carrier. The trapped hole's energy is taken from its orbital, as calculated in the same structure without that carrier.", "At a charge of −1, it has 6 O at 1.91 Å, where Ge had 6 O at 1.91 Å. At a charge of 0, with one unpaired electron and 92% of the atoms' spin on two O, it has 6 O at 1.86 to 1.94 Å, where Ge had 6 O at 1.91 Å. At a charge of +1, it has 6 O at 1.81 to 1.97 Å, where Ge had 6 O at 1.91 Å, and lies 0.3 Å off the site, and two O have formed a bond of 1.57 Å.", "With self-interaction taken out, the study in r²SCAN traps a hole 1.82 eV from the valence-band top, at a charge of 0. Methods can differ by half an eV or more on such a carrier, even on one structure.", "No starting structure put a second hole into the first one's distortion, so a state with two may lie lower than any here, which would deepen its level or add one.", "In the study in r²SCAN, the last hole at a charge of +1 is bound hardly more deeply, if at all, than one that traps itself in the perfect crystal, which gains 0.85 eV with its self-interaction avoided. So it may belong or pass to the host, and that charge may not be stable. HSE06 often makes so wide a gap too narrow, by a few tenths of an eV or, in the widest, by over 2 eV, so levels may lie further from one edge or both than is given, and one just inside the true gap may be missed."]}, "run_times": {"this_property": ["Our DFT code, r²SCAN single point (18 atoms, 50 k-points): 15 s on 4 vCPUs (AMD EPYC).", "Our DFT code, HSE06 single point with band energies (18 atoms, 32 k-points, bands at 1 k-point): 45 s on 16 vCPUs (AMD EPYC).", "Our DFT code, r²SCAN single point with band energies (18 atoms, 108 k-points, bands at 4 k-points): 20 s on 4 vCPUs (AMD EPYC).", "Our DFT code, r²SCAN DFPT Γ-point phonons, permittivity and Born charges with their ground state (18 atoms, 50 k-points, further k-points of its own for the field's response): 74 s on 16 vCPUs (Intel Xeon).", "pydefect, finite-size charge corrections, 19 runs: 2 to 4 s each on 4 vCPUs, summing to 47 s.", "Its runs, timed or not, include those on the perfect crystal, and the semilocal search for the defect's structures."]}}